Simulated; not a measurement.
{"formula": "Ba2MnReO6", "space_group": "Fm-3m", "property": "magnetic ground state among collinear orders", "method": {"name": "r²SCAN+U (U = 1.7 eV on Mn)", "program": "dft", "known_error": "On oxides and halides with a U in our tests, it told rightly whether a magnet has a net moment or is an antiferromagnet in 158 of 184, missed measured ordered moments by 0.3 μB on average, and gave an order to 10 of 11 that really have none. Its competing phases and elements may have used one too. Put on one zero, their energies agreed within 0.13 meV per atom in nine of ten, but about one magnetic run in fifty ended in another state."}, "notes": ["The moments are spins alone, and a site's is that within a sphere whose radius is about 0.4 of its atom's shortest bond. That holds only a third to three quarters of a 4d or 5d ion's spin.", "The values with spin–orbit coupling rest on a further run, with no atom moved and the spins started along c. All the others leave it out.", "The magnetic orders were compared without spin–orbit coupling, which is strong on Re, and can change which is lowest."], "caution": "Some of these results are doubtful; see the notes after them.", "structure": {"cell": {"a": 8.183}, "sites": [["Ba", "8c", 0.25, 0.25, 0.25], ["Mn", "4a", 0, 0, 0], ["Re", "4b", 0.5, 0.5, 0.5], ["O", "24e", 0.2652, 0, 0]], "relaxed_in": "r²SCAN+U (U = 1.7 eV on Mn)", "starting_structure": "a calculated one from the Materials Project"}, "values": {"magnetic_order": "ferrimagnetic", "kind_of_order_is_decided_in_this_method": true, "net_moment_μB_per_formula_unit": 4.0, "magnetisation_T": 0.34, "site_moments_μB": {"Mn": 4.2, "Re": -0.4}, "spin_polarisation_at_fermi_level_percent": -100, "whole_band_gap_of_the_insulating_spin_eV": 1.52, "with_spin_orbit": {"sizes_of_spin_moments_μB": {"Mn": 4.2, "Re": 0.38}, "net_spin_moment_μB_per_formula_unit": 4.03}, "without_it_on_the_same_k_points": {"sizes_of_spin_moments_μB": {"Mn": 4.2, "Re": 0.4}, "net_spin_moment_μB_per_formula_unit": 4.0}, "list_of_orders": [{"order": "the ground state's order (spins opposed in all of the Mn–Re pairs at 4.10 Å)", "energy_meV_per_magnetic_atom": -86}, {"order": "spins opposed in half of the Mn–Re pairs at 4.10 Å", "energy_meV_per_magnetic_atom": -38}, {"order": "spins opposed in 2/3 of the Mn–Re pairs at 4.10 Å", "energy_meV_per_magnetic_atom": -38}, {"order": "spins opposed in 1/4 of the Mn–Re pairs at 4.10 Å", "energy_meV_per_magnetic_atom": -24}, {"order": "parallel spins (0.5 μB on Re)", "energy_meV_per_magnetic_atom": 0}]}, "measured": ["The measured magnetic order is ferrimagnetic, at low temperature (quoted by Park et al., Journal of Magnetics, 2007).", "A real order can be non-collinear, or repeat over a longer distance than any of the few arrangements that are calculated.", "Measured: saturation moment per atom 0.391 μB."], "ground_state": {"method": "r²SCAN+U", "program": "dft", "energy_above_hull_meV_per_atom": 0}, "notes_on_the_results": {"notes": ["By their coarse meshes of k-points, the list's energies can be several meV off.", "The polarisation is averaged over about 0.1 eV, and is negative since it favours the minority spin.", "Spins are opposed in all of the Mn–Re pairs at 4.09 Å and in none of the Mn–Mn pairs at 5.79 Å. The pairs that O bridges at over 140° are Mn–O–Re at 4.09 Å (180°), all opposed.", "This is the lowest state found from 14 collinear starts. The list's distances and energies, per Mn or Re atom, are from rougher runs with fewer k-points, on the structure to which parallel spins first relaxed. With the two compared states relaxed and with the full k-points, this state lies 75 meV per Mn or Re atom below parallel spins.", "Parallel spins gain 13.7 meV per Mn or Re atom on leaving the crystal's symmetry, under which the electrons share a degenerate level's orbitals equally. That comes from filling some of those orbitals rather than others, together with the distortion, and mostly from the filling if the atoms hardly move. The comparison of the orders allows for it.", "The electrons with a U may settle in several states, and this is the lowest that a search found in this cell.", "It is a half-metal, with its gap in the majority spin.", "The crystal comes out as a metal with its U, which suits insulators: a U favours moments, and an order of charges or orbitals that would open a gap can be missed."]}}